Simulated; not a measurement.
{"material": "amorphous Zn₇₈Sn₂₂ oxide", "family": "amorphous oxide semiconductors", "design": {"base": "Zn", "second": "Sn", "second_percent": 22, "third": null, "third_percent": 0, "fourth": null, "fourth_percent": 0}, "nominal_atomic_percent": {"O": 54.95, "Sn": 9.91, "Zn": 35.14}, "method": "One cell of this glass, which learned potentials quenched from the melt and DFT then relaxed. One cell's values scatter about the glass's. Springs kept the hot anions from pairing. So fast a quench leaves more disorder than a real glass has, and the composition may really crystallise or unmix. VASP then calculated the cells in r²SCAN+rVV10 at one k-point, without spin. A cell counts as relaxed if no force is over 0.15 eV/Å. A learned potential proposes how the ions follow a strain or a field, and directions in which it slides are pinned. That can leave one cell's modulus a fifth too high. The moduli are Voigt's averages, an upper bound. Neighbours are counted within 1.32 times the cation's usual distance to its three nearest anions, and their means are over the cations. The mean bond length averages each kind of bond's median. The formation energy is from the elements' crystals and molecules, whose runs had their own cutoff and k-meshes, with no correction. The electrons' responses are plain r²SCAN's. ε∞ is from our DFT code, by perturbation theory on a 3×3×3 mesh, with the cells as VASP had relaxed them. The ions' part of κ is VASP's, with Born charges from a finite field at one k-point. The spectrum is VASP's, of independent electrons on a 3×3×3 mesh, with the empty bands raised by HSE06's shift. Tauc's line is fitted where α is 30,000 to 200,000 per cm, and no gap is given where it ends well below the cells' lowest transitions. The index is at 633 nm, from our DFT code's ε∞, with that spectrum's dispersion.", "check_against_measurements": {"summary": "Against measurements on dense films and bulk glasses of oxides and oxynitrides, this method's mean error, and its root-mean-square error in a change, were: density 1% low and 5% (45 cases); Young's modulus 18% low and 21% (29 cases); index 1% high and 3% (34 cases); dielectric constant κ 3% low and 37% (76 cases); Tauc gap 13% low and 23% (31 cases, and 1 with no value). Over amorphous materials of all sorts, they were 1% high and 2% for 50 bond lengths, and 1% high and 13% for 53 coordination numbers. No formation energy or thermal conductivity was compared. Those cases had ε∞ from VASP's finite field at one k-point, so the index and κ with our DFT code's ε∞ haven't been compared with measurements.", "properties": {"density": {"bar": "met", "least_change_taken_as_resolved": "12%"}, "Young's modulus": {"bar": "missed, with an error in a change of 21% (23% among films), against a bar of 11% and 64% for predicting no change", "least_change_taken_as_resolved": "26%"}, "refractive index": {"bar": "missed, with an error in a change of 4.1% among films, against a bar of 3.5% and 19% for predicting no change", "least_change_taken_as_resolved": "7%"}, "dielectric constant κ": {"bar": "missed, with an error in a change of 37% (45% among films), against a bar of 15% and 90% for predicting no change", "least_change_taken_as_resolved": "57%"}, "mean bond length": {"bar": "missed, with an error in a change of 2.7% among films, against a bar of 2% and 22% for predicting no change", "least_change_taken_as_resolved": "4%"}, "mean coordination number": {"bar": "missed, with an error in a change of 13% (15% among films), against a bar of 10% and 69% for predicting no change", "least_change_taken_as_resolved": "17%"}}}, "atoms_in_the_cell": {"O": 56, "Sn": 10, "Zn": 36}, "density_g_per_cm3": 6.14, "youngs_modulus_gpa": 112.012, "mean_coordination": 4.674, "mean_bond_length_angstrom": 2.022, "formation_energy_ev_per_atom": -1.639, "static_dielectric_constant": 15.186, "refractive_index": 2.153, "bulk_modulus_gpa": 116.026, "shear_modulus_gpa": 41.824, "electronic_dielectric_constant": 4.373, "hse06_gap_between_levels_at_gamma_ev": 2.289, "failures": [], "structure_from_the_learned_potential": {"cubic_cell_side_angstrom": 10.648, "positions_angstrom": {"O": [[6.879, 9.643, 3.523], [5.591, 4.009, 3.052], [2.889, 2.948, 2.536], [6.74, 6.541, 1.0], [7.944, 3.779, 1.365], [7.573, 7.602, 8.973], [10.195, 3.649, 8.731], [10.583, 2.545, 3.646], [10.443, 6.423, 8.168], [5.645, 9.803, 9.232], [3.739, 8.619, 4.006], [3.686, 6.121, 2.134], [9.77, 10.391, 1.736], [10.457, 8.528, 9.958], [5.15, 7.81, 6.979], [9.478, 10.029, 4.77], [2.462, 6.613, 7.381], [8.518, 7.753, 6.065], [7.526, 4.236, 9.329], [6.361, 6.926, 3.937], [7.725, 1.545, 3.417], [3.675, 1.433, 10.184], [4.603, 5.553, 5.165], [5.847, 3.049, 5.68], [10.567, 5.138, 5.631], [0.203, 2.949, 0.862], [5.812, 1.92, 8.25], [2.26, 3.575, 9.362], [2.591, 9.214, 9.305], [4.393, 0.964, 4.216], [8.367, 4.971, 3.741], [8.808, 1.579, 9.979], [7.352, 5.287, 6.489], [8.896, 10.413, 8.109], [2.342, 4.342, 4.998], [6.392, 10.641, 6.314], [9.323, 7.562, 3.021], [4.715, 6.999, 9.73], [0.881, 9.153, 7.062], [3.391, 2.319, 7.065], [1.145, 7.737, 4.537], [4.642, 4.06, 0.045], [5.453, 1.007, 1.726], [1.877, 0.624, 1.341], [0.528, 1.702, 6.552], [4.941, 4.484, 7.879], [7.683, 9.632, 0.337], [1.783, 6.377, 10.081], [9.594, 5.691, 0.374], [8.333, 2.347, 6.865], [5.004, 8.882, 1.247], [0.574, 0.738, 9.223], [1.302, 8.348, 1.771], [3.395, 10.289, 6.724], [1.373, 10.506, 4.006], [0.907, 5.629, 2.634]], "Sn": [[6.271, 8.152, 10.386], [1.291, 7.813, 8.588], [9.794, 1.772, 8.065], [9.184, 3.635, 10.479], [0.022, 9.079, 3.205], [4.77, 1.141, 6.204], [6.871, 3.56, 7.518], [4.099, 2.956, 8.948], [9.446, 10.247, 10.194], [6.482, 4.971, 4.595]], "Zn": [[8.34, 5.925, 1.938], [2.716, 1.053, 3.116], [7.854, 8.132, 4.219], [2.45, 7.297, 3.041], [8.702, 3.146, 3.113], [7.621, 0.27, 4.882], [7.553, 0.042, 2.005], [4.901, 0.041, 0.147], [3.573, 5.847, 0.174], [3.676, 4.584, 3.424], [1.664, 6.106, 5.701], [5.855, 2.13, 3.376], [1.156, 3.798, 2.394], [0.746, 3.38, 5.497], [0.123, 1.343, 1.993], [6.434, 4.664, 0.301], [10.601, 0.95, 4.872], [6.956, 0.221, 8.193], [2.054, 9.58, 0.463], [5.327, 7.137, 2.287], [1.795, 0.213, 7.752], [4.215, 9.122, 8.118], [4.268, 2.554, 1.233], [4.994, 9.89, 3.096], [0.619, 6.591, 0.974], [4.794, 7.507, 5.128], [3.895, 4.014, 6.135], [4.321, 6.314, 7.969], [1.051, 4.921, 8.818], [9.645, 9.204, 6.648], [6.985, 7.453, 7.177], [9.176, 6.901, 9.602], [10.177, 5.985, 3.938], [1.666, 1.979, 10.404], [2.299, 9.256, 5.339], [9.229, 5.951, 6.686]]}}, "structure_relaxed_by_dft": {"cubic_cell_side_angstrom": 10.627, "positions_angstrom": {"O": [[6.853, 9.632, 3.506], [5.587, 4.009, 3.032], [2.883, 2.94, 2.527], [6.727, 6.541, 1.001], [7.915, 3.765, 1.371], [7.556, 7.58, 8.95], [10.147, 3.637, 8.703], [10.572, 2.538, 3.65], [10.429, 6.414, 8.151], [5.639, 9.783, 9.212], [3.707, 8.602, 3.992], [3.681, 6.104, 2.128], [9.745, 10.373, 1.734], [10.433, 8.498, 9.939], [5.149, 7.795, 6.956], [9.453, 9.992, 4.753], [2.476, 6.641, 7.35], [8.511, 7.72, 6.042], [7.493, 4.224, 9.314], [6.352, 6.922, 3.932], [7.733, 1.549, 3.417], [3.661, 1.428, 10.163], [4.595, 5.545, 5.148], [5.832, 3.033, 5.654], [10.548, 5.116, 5.629], [0.188, 2.941, 0.864], [5.799, 1.914, 8.242], [2.235, 3.554, 9.322], [2.591, 9.204, 9.283], [4.386, 0.961, 4.198], [8.359, 4.975, 3.741], [8.777, 1.568, 9.962], [7.331, 5.278, 6.482], [8.884, 10.386, 8.09], [2.34, 4.326, 4.982], [6.382, 10.614, 6.301], [9.299, 7.549, 2.988], [4.708, 6.994, 9.707], [0.887, 9.149, 7.046], [3.374, 2.3, 7.052], [1.116, 7.71, 4.526], [4.619, 4.056, 0.035], [5.482, 1.02, 1.713], [1.877, 0.619, 1.348], [0.532, 1.69, 6.543], [4.924, 4.467, 7.85], [7.674, 9.595, 0.339], [1.786, 6.369, 10.056], [9.578, 5.662, 0.372], [8.312, 2.333, 6.842], [4.97, 8.873, 1.24], [0.567, 0.731, 9.214], [1.305, 8.334, 1.764], [3.395, 10.259, 6.705], [1.367, 10.479, 4.004], [0.907, 5.627, 2.631]], "Sn": [[6.259, 8.14, 10.365], [1.291, 7.807, 8.571], [9.773, 1.758, 8.047], [9.146, 3.618, 10.458], [0.02, 9.063, 3.189], [4.757, 1.124, 6.188], [6.854, 3.548, 7.503], [4.083, 2.95, 8.929], [9.434, 10.22, 10.183], [6.475, 4.971, 4.58]], "Zn": [[8.331, 5.94, 1.937], [2.704, 1.054, 3.126], [7.839, 8.135, 4.207], [2.44, 7.272, 3.033], [8.705, 3.155, 3.114], [7.614, 0.277, 4.876], [7.528, 0.06, 1.99], [4.895, 0.052, 0.143], [3.562, 5.842, 0.169], [3.67, 4.577, 3.418], [1.669, 6.084, 5.698], [5.862, 2.132, 3.379], [1.158, 3.799, 2.377], [0.744, 3.366, 5.474], [0.127, 1.341, 2.0], [6.409, 4.658, 0.323], [10.572, 0.935, 4.871], [6.946, 0.216, 8.183], [2.099, 9.556, 0.474], [5.312, 7.136, 2.291], [1.806, 0.235, 7.736], [4.209, 9.089, 8.106], [4.27, 2.552, 1.236], [4.972, 9.871, 3.092], [0.611, 6.589, 0.966], [4.775, 7.505, 5.114], [3.887, 4.001, 6.117], [4.323, 6.298, 7.947], [1.021, 4.906, 8.818], [9.626, 9.171, 6.637], [6.977, 7.416, 7.156], [9.154, 6.885, 9.586], [10.163, 5.996, 3.95], [1.658, 1.968, 10.393], [2.276, 9.221, 5.351], [9.212, 5.921, 6.684]]}}, "run_times": ["melt and quench on the learned potential PET-MAD-S 1.6, 6 runs (100 to 102 atoms): 8,279 to 12,501 s each on 4 vCPUs (AMD EPYC).", "r²SCAN response to a field in our DFT code, 4 runs (100 to 102 atoms): 27 to 28 s each on one H100."]}